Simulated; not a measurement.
{"material": "amorphous Ti₇₉Ba₂₁ oxide", "family": "optical oxide films and glasses", "design": {"base": "Ti", "second": "Ba", "second_percent": 21, "third": null, "third_percent": 0, "fourth": null, "fourth_percent": 0}, "nominal_atomic_percent": {"Ba": 7.53, "O": 64.16, "Ti": 28.32}, "method": "The learned potential PET-MAD-S 1.6 cooled 6 melts of about 99 atoms (starting temperature 3100 to 3800 K) at 69 to 83 K/ps, with its pressure corrected to DFT's, to 45% of their starting temperature, and then to 300 K in a few ps. r²SCAN+rVV10 then relaxed each glass's atoms and volume at 0 K. Springs kept the hot anions from pairing. So fast a quench leaves more disorder than a real glass has, and the composition may really crystallise or unmix. VASP then calculated the cells in r²SCAN+rVV10 at one k-point, without spin. A cell counts as relaxed if no force is over 0.15 eV/Å. A learned potential proposes how the ions follow a strain or a field, and directions in which it slides are pinned. That can leave one cell's modulus a fifth too high. The moduli are Voigt's averages, an upper bound. Neighbours are counted within 1.32 times the cation's usual distance to its three nearest anions, and their means are over the cations. The mean bond length averages each kind of bond's median. The formation energy is from the elements' crystals and molecules, whose runs had their own cutoff and k-meshes, with no correction. The electrons' responses are plain r²SCAN's. The spectrum is of independent electrons on a finer mesh, with the empty bands raised by HSE06's shift. Tauc's line is fitted where α is 30,000 to 200,000 per cm, and no gap is given where it ends well below the cells' lowest transitions. The index is at 633 nm, from ε∞ in a finite field, with that spectrum's dispersion.", "check_against_measurements": {"summary": "Against measurements on dense films and bulk glasses of oxides and oxynitrides, this method's mean error, and its root-mean-square error in a change, were: density 1% low and 5% (45 cases); Young's modulus 18% low and 21% (29 cases); index 1% high and 3% (34 cases); dielectric constant κ 3% low and 37% (76 cases); Tauc gap 13% low and 23% (31 cases, and 1 with no value). Over amorphous materials of all sorts, they were 1% high and 2% for 50 bond lengths, and 1% high and 13% for 53 coordination numbers. No formation energy or thermal conductivity was compared.", "properties": {"density": {"bar": "met", "least_change_taken_as_resolved": "12%"}, "Young's modulus": {"bar": "missed, with an error in a change of 21% (23% among films), against a bar of 11% and 64% for predicting no change", "least_change_taken_as_resolved": "26%"}, "refractive index": {"bar": "missed, with an error in a change of 4.1% among films, against a bar of 3.5% and 19% for predicting no change", "least_change_taken_as_resolved": "7%"}, "dielectric constant κ": {"bar": "missed, with an error in a change of 37% (45% among films), against a bar of 15% and 90% for predicting no change", "least_change_taken_as_resolved": "57%"}, "Tauc gap": {"bar": "missed, with an error in a change of 23%, against a bar of 9% and 39% for predicting no change", "least_change_taken_as_resolved": "26%"}, "mean bond length": {"bar": "missed, with an error in a change of 2.7% among films, against a bar of 2% and 22% for predicting no change", "least_change_taken_as_resolved": "4%"}, "mean coordination number": {"bar": "missed, with an error in a change of 13% (15% among films), against a bar of 10% and 69% for predicting no change", "least_change_taken_as_resolved": "17%"}}}, "density_g_per_cm3": {"mean": 4.292, "standard_error": 0.026, "cells": 6}, "youngs_modulus_gpa": {"mean": 91.91, "standard_error": 2.444, "cells": 5}, "refractive_index": {"mean": 2.198, "standard_error": 0.01, "cells": 4}, "static_dielectric_constant": {"mean": 23.585, "standard_error": 0.488, "cells": 4}, "tauc_gap_ev": {"mean": 4.255, "standard_error": 0.056, "cells": 4}, "mean_coordination": {"mean": 6.174, "standard_error": 0.048, "cells": 6}, "mean_bond_length_angstrom": {"mean": 2.206, "standard_error": 0.007, "cells": 6}, "formation_energy_ev_per_atom": {"mean": -3.36, "standard_error": 0.005, "cells": 6}, "reuss_lower_bound_on_youngs_modulus_gpa": 86.242, "neighbours": {"Ba": {"O": {"number": 8.867, "median_distance_angstrom": 2.826}}, "O": {"Ba": {"number": 1.047, "median_distance_angstrom": 2.826}, "Ti": {"number": 2.404, "median_distance_angstrom": 1.936}}, "Ti": {"O": {"number": 5.452, "median_distance_angstrom": 1.936}}}, "spectrum": {"note": "Near and below the gap it includes the defect states that so fast a quench leaves.", "photon_energy_ev": [3.3, 3.8, 4.3, 4.8, 5.3, 5.8, 6.3, 6.8, 7.3], "epsilon_2": [0.0, 0.0, 0.051, 1.241, 3.86, 5.457, 5.662, 5.157, 4.861]}, "notes_on_the_results": {"remarks": ["Cell 1 gave no elastic constants. They came out unstable, which this method's noise can cause.", "HSE06's highest filled and lowest empty levels at Γ, which may be a defect's, lie 4.26, 4.17, 4.40, 4.36 eV apart in the cells. It puts the six levels on each side of the gap 1.19 eV further apart, on average, than r²SCAN does.", "Tauc's line is fitted to the cells' mean r²SCAN spectrum of independent electrons, raised by that much, where α is 30,000 to 200,000 cm⁻¹. α first reaches 10,000 cm⁻¹ at 4.40 eV and 100,000 cm⁻¹ at 4.80 eV.", "The cells' own indices are 2.221, 2.203, 2.176, 2.191, and those cells' mean density is 4.293 g/cm³."]}, "run_times": ["melt and quench on the learned potential PET-MAD-S 1.6 (with VASP's single points, to correct its pressure), 6 runs (98 to 100 atoms): 4,464 to 10,446 s each on 4 vCPUs (AMD EPYC, Intel Xeon).", "r²SCAN+rVV10 relaxation in VASP, 6 runs (98 to 100 atoms): 518 to 1,530 s each on 16 vCPUs (AMD EPYC, Intel Xeon).", "r²SCAN response to a field in VASP, 4 runs (98 to 100 atoms): 1,367 to 1,887 s each on 16 vCPUs (AMD EPYC, Intel Xeon).", "r²SCAN+rVV10 force constants in VASP, 4 runs (98 to 100 atoms): 703 to 1,899 s each on 16 vCPUs (AMD EPYC, Intel Xeon).", "r²SCAN+rVV10 elastic constants in VASP, with no result: 1,756 s on 16 vCPUs (Intel Xeon).", "HSE06 levels in VASP, 4 runs (98 to 100 atoms): 202 to 591 s each on 16 vCPUs (AMD EPYC, Intel Xeon).", "r²SCAN optical spectrum in VASP, 4 runs (98 to 100 atoms): 821 to 1,195 s each on 16 vCPUs (AMD EPYC, Intel Xeon).", "r²SCAN+rVV10 elastic constants in VASP, 5 runs (98 to 100 atoms): 1,487 to 3,909 s each on 16 vCPUs (AMD EPYC, Intel Xeon)."]}